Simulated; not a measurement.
{"formula": "MgCd3O4", "space_group": "Pmmm", "property": "point defect", "of": {"defect": "Li on Mg's site"}, "method": {"name": "HSE06 supercell at one k-point, with the atoms held where r²SCAN left them after a search in PBEsol, and corrected for its size", "program": "VASP 6.6.1, with our DFT code for the band gap and the permittivities, and pydefect 0.10.1 for the correction"}, "notes": ["Charges from +1 to −1 were calculated, in a supercell of 80 atoms whose images lie 10.3 Å apart. There, at one mean-value k-point, away from Γ, VASP relaxed nine defect structures with PBEsol, and then, with r²SCAN, the best at each charge that the defect held. A relaxation stops, often at its first step in the second functional, once it is predicted to gain under 4 meV more in the first or 8 meV in the second, and that gain is counted. One that runs out of steps may have up to 50 meV left. The size correction (after Kumagai and Oba) uses a static permittivity of 17 to 71 by axis.", "This Li has no valence electron left to give once the defect's charge is −1, so at +1 the further holes are on the host's atoms. Only the nearest neighbours are listed, so longer bonds may be left out.", "The remaining notes are on the crystal's structure and ground state.", "The gap of an oxide of Zn, Cd, In or tetravalent Sn in r²SCAN is often half the real one."], "caution": "Some of these results are doubtful; see the notes after them.", "structure": {"cell": {"a": 3.233, "b": 4.614, "c": 6.56}, "sites": [["Mg", "1a", 0, 0, 0], ["Cd", "1c", 0, 0, 0.5], ["Cd", "2t", 0.5, 0.5, 0.2448], ["O", "1e", 0, 0.5, 0], ["O", "1g", 0, 0.5, 0.5], ["O", "2s", 0.5, 0, 0.2247]], "relaxed_in": "r²SCAN", "starting_structure": "a calculated one from the Open Quantum Materials Database"}, "values": {"host_band_gap_eV": 1.29, "stable_charges": [1, -1], "further_charges_may_be_stable": true, "transition_levels": [{"charges": "+1/-1", "above_valence_band_eV": 0.03, "below_conduction_band_eV": 1.25}]}, "ground_state": {"method": "r²SCAN", "program": "our DFT code", "energy_above_hull_meV_per_atom": 66, "magnetic_order": "none"}, "notes_on_the_results": {"notes": ["VASP then ran HSE06 on three of the defect's structures and on the perfect cell, with the atoms held. Those are the states that were stable in r²SCAN or might become so, and the hybrid hasn't tested any other charge. The valence-band top is the perfect cell's highest level, moved by r²SCAN's step from its k-point to the true top, and the gap of 1.3 eV is HSE06's by our DFT code.", "As the Fermi level rises through the gap, the defect's charge goes from +1 to −1. (+1/−1) lies 0.03 eV above the valence-band top and 1.25 eV below the conduction-band bottom. It takes more than one electron at once, but there the charge 0 lies 0.02 eV higher by a hydrogen-like estimate, so near that a negative U isn't shown.", "Counting from the valence-band top, the study from r²SCAN's energies, in the same gap, has (0/−1) shallow, about 0.012 eV from the valence-band top by a hydrogen-like model.", "At a charge of −1, it has 6 O at 2.25 to 2.60 Å, where Mg had 6 O at 2.19 to 2.31 Å. At a charge of +1, it has 4 O at 2.03 to 2.09 Å, where Mg had 6 O at 2.19 to 2.31 Å (of which 2 O are now 2.54 to 2.68 Å away), and lies 0.3 Å off the site, and two O have formed a bond of 1.54 Å.", "In HSE06 some of the charge is in a band at a charge of 0, so that state is left out.", "At a charge of +1, HSE06 leaves a force of 0.8 eV/Å, net of any in the perfect cell, on an atom, so that state might gain up to some tenths of an eV by relaxing.", "A charge of 0 came out stable in r²SCAN, and here its energy is only an estimate, so the level that skips it may be false.", "The level (+1/−1) lies so near the valence-band top that the charge +1 may not be stable.", "Another form of this crystal is 5 meV per atom lower, so this one may be unstable to a distortion that this supercell can't hold."], "on_the_method": {"known_error": "Only two deep acceptors' levels were checked, which were 0.06 and 0.13 eV deeper than measured."}}, "run_times": {"this_property": ["Our DFT code, r²SCAN single point (8 atoms, 96 k-points): 7 s on 4 vCPUs (Intel Xeon).", "Our DFT code, HSE06 single point with band energies (8 atoms, 144 k-points, bands at 3 k-points): 56 s on 16 vCPUs (Intel Xeon).", "Our DFT code, r²SCAN single point with band energies (8 atoms, 250 k-points, bands at 4 k-points): 12 s on 4 vCPUs (Intel Xeon).", "Our DFT code, r²SCAN DFPT Γ-point phonons, permittivity and Born charges with their ground state (8 atoms, 360 k-points, further k-points of its own for the field's response): 77 s on 16 vCPUs (Intel Xeon).", "Our DFT code, r²SCAN DFPT Γ-point phonons with their ground state (8 atoms, 1,540 k-points): 74 s on 16 vCPUs (Intel Xeon).", "pydefect, finite-size charge corrections, 15 runs: 2 to 3 s each on 4 vCPUs (AMD EPYC), summing to 36 s.", "Its runs, timed or not, include those on the perfect crystal, and the semilocal search for the defect's structures."]}}